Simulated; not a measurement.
{"series": "CH3N(C)CH2*, on the clean faces of conductors", "what_changes": "the face", "about": "These values are gathered from the members' own records, and the series may have further members that aren't given here. A pair of members is compared in the methods that have both. The methods disagree on it if two put it in opposite orders, each by more than any stated margin, and it's otherwise too close to tell if one is within that margin. Signs are counted likewise. A percentage is null where the mean size is within the margin. Agreement between methods doesn't show that they're right.", "quantities": [{"quantity": "the energy of 3 CH4(g) + NH3(g) → CH3N(C)CH2* + 5 H2(g), in eV", "methods_and_checks": ["Plane-wave PAW DFT. rev-vdW-DF2 made the structures and vibrations, from starts that learned potentials proposed, and r²SCAN+rVV10, optB88-vdW and RPBE are single points on those structures. optB88-vdW is close kin to rev-vdW-DF2, so their agreement shows little, and RPBE has no dispersion, so it binds large fragments too weakly. A star marks what is adsorbed. Each fragment is alone in its cell on a clean face, where a film that grows is crowded and rough. Energies are electronic, with no zero-point energy unless they say so. Against 9 binding energies of H, O and small molecules on Ru, Rh and Ir, derived from measurements, the mean absolute error was 0.33 eV (29% of the mean size) in rev-vdW-DF2, 0.49 (43%) in r²SCAN+rVV10, 0.33 (29%) in optB88-vdW and 0.29 (25%) in RPBE. In rev-vdW-DF2, all of them were too strong. RPBE's error is mostly that of NH₃ and two alkanes, which it binds too weakly or not at all. In rev-vdW-DF2, 7 differences between them of over 0.2 eV (0.61 on average) were 25% off, and 100% had the right sign. So rev-vdW-DF2 missed our pass mark (0.2 eV and 25%, with differences under 50% off and 85% right in sign). Trends between faces are barely tested. No measured case had a halogen, a precursor or a large ligand, or was on Mo or a compound."], "members": [{"member": "Co(0001)", "rev-vdW-DF2": 3.37, "r²SCAN+rVV10": 4.19, "optB88-vdW": 3.4, "RPBE": 5.06}, {"member": "CoAl(110)", "rev-vdW-DF2": 3.02, "r²SCAN+rVV10": 3.37, "optB88-vdW": 3.09, "RPBE": 4.29}, {"member": "Ir(111)", "rev-vdW-DF2": 2.58, "r²SCAN+rVV10": 2.79, "optB88-vdW": 2.68, "RPBE": 4.2}, {"member": "Mo(110)", "rev-vdW-DF2": 2.27, "r²SCAN+rVV10": 2.59, "optB88-vdW": 2.33, "RPBE": 3.81}, {"member": "Ni(111)", "rev-vdW-DF2": 3.34, "r²SCAN+rVV10": 3.87, "optB88-vdW": 3.34, "RPBE": 4.93}, {"member": "Rh(111)", "rev-vdW-DF2": 2.81, "r²SCAN+rVV10": 3.06, "optB88-vdW": 2.86, "RPBE": 4.41}, {"member": "Ru(0001)", "rev-vdW-DF2": 2.46, "r²SCAN+rVV10": 2.76, "optB88-vdW": 2.53, "RPBE": 4.07}, {"member": "W(110)", "rev-vdW-DF2": 2.02, "r²SCAN+rVV10": 2.28, "optB88-vdW": 2.05, "RPBE": 3.49}, {"member": "δ-Ni₂Si(100)", "rev-vdW-DF2": 3.88, "r²SCAN+rVV10": 4.31, "optB88-vdW": 3.88, "RPBE": 5.24}], "agreement": {"margin": 0.05, "all methods but RPBE": {"on_each_member's_sign": {"agree": 9, "disagree": 0}, "on_each_pair's_order": {"agree": 34, "disagree": 0, "too_close_to_tell": 2}}, "all methods": {"on_each_member's_sign": {"agree": 9, "disagree": 0}, "on_each_pair's_order": {"agree": 33, "disagree": 1, "too_close_to_tell": 2}}, "r²SCAN+rVV10 against rev-vdW-DF2": {"on_each_member's_sign": {"agree": 9, "disagree": 0}, "on_each_pair's_order": {"agree": 34, "disagree": 0, "too_close_to_tell": 2}, "mean_difference": 0.386, "mean_absolute_difference_as_percent_of_the_mean_size": 13.5, "mean_absolute_difference_in_changes_between_members_as_percent_of_their_mean_size": 28.4}, "optB88-vdW against rev-vdW-DF2": {"on_each_member's_sign": {"agree": 9, "disagree": 0}, "on_each_pair's_order": {"agree": 35, "disagree": 0, "too_close_to_tell": 1}, "mean_difference": 0.0456, "mean_absolute_difference_as_percent_of_the_mean_size": 1.6, "mean_absolute_difference_in_changes_between_members_as_percent_of_their_mean_size": 5.6}, "RPBE against rev-vdW-DF2": {"on_each_member's_sign": {"agree": 9, "disagree": 0}, "on_each_pair's_order": {"agree": 34, "disagree": 1, "too_close_to_tell": 1}, "mean_difference": 1.53, "mean_absolute_difference_as_percent_of_the_mean_size": 53.4, "mean_absolute_difference_in_changes_between_members_as_percent_of_their_mean_size": 21.6}}}]}